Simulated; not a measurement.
{"formula": "Sc3Au4Al7", "space_group": "C2/m", "property": "plasma frequency and Fermi velocity", "method": {"name": "r²SCAN", "program": "The DFT code and BoltzTraP2 26.3.1", "known_error": "In our tests on 28 metals, its plasma frequencies missed the measured ones by 13% in the median and were mostly too high, most of all in the magnets Fe and FeSn, at 1.7 and 2.6 times the measured."}, "notes": ["BoltzTraP2 interpolated the bands from 1840 irreducible k-points. The sums over the Fermi surface are at 300 K, without spin–orbit coupling. The plasma frequency is Drude's, unscreened. All electrons are taken to have one mean free path λ, which isn't calculated. Correlations that make electrons heavier are left out."], "structure": {"cell": {"a": 15.569, "b": 4.17, "c": 9.54, "beta": 126.67}, "sites": [["Sc", "2a", 0, 0, 0], ["Sc", "4i", 0.3099, 0, 0.3104], ["Au", "4i", 0.1225, 0, 0.8435], ["Au", "4i", 0.3457, 0, 0.7327], ["Al", "2c", 0, 0, 0.5], ["Al", "4i", 0.1556, 0, 0.4282], ["Al", "4i", 0.3224, 0, 0.9694], ["Al", "4i", 0.4944, 0, 0.6955]], "relaxed_in": "r²SCAN", "starting_structure": "a calculated one from the Alexandria database"}, "values": {"plasma_frequency_eV": 3.53, "rms_fermi_velocity_1e5_m_per_s": 5.36, "resistivity_times_mean_free_path_1e-16_ohm_m2": 22.5, "lowest_plasma_frequency_eV": 2.49, "highest_plasma_frequency_eV": 4.47, "resistivity_times_mean_free_path_along_best_axis_1e-16_ohm_m2": 14.2, "resistivity_times_mean_free_path_along_worst_axis_1e-16_ohm_m2": 43.3}, "ground_state": {"method": "r²SCAN", "program": "dft", "energy_above_hull_meV_per_atom": 7, "magnetic_order": "none"}, "notes_on_the_results": {"notes": ["The plasma frequency is 4.47 eV along b, 3.35 at 10° from c and 2.49 at 10° from the normal to the bc plane, with a root mean square of 3.53. On their own k-mesh, these sums have 0.29 states per eV and atom at the Fermi level.", "The resistivity times λ is 14.2 × 10⁻¹⁶ Ω m² along b, 25.2 at 11° from c and 43.3 at 11° from the normal to the bc plane, with a harmonic mean of 22.5."]}, "run_times": {"this_property": ["r²SCAN single point with band energies, 8 runs (14 atoms, 192 k-points): from 13 s (bands at 85 k-points) to 37 s (bands at 920 k-points) on 16 vCPUs (AMD EPYC), summing to 3.4 min.", "BoltzTraP2, band interpolation and Boltzmann transport, 4 runs (14 atoms, 8 bands): from 3 s (85 irreducible k-points) to 19 s (1,840 irreducible k-points) on 4 vCPUs (AMD EPYC), summing to 32 s.", "Together these used 56 vCPU-minutes."]}}